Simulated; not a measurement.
{"formula": "CaPd4Ga8", "space_group": "I4/mmm", "property": "Bader charges", "method": {"name": "r²SCAN, with Bader's analysis of the density", "program": "our DFT code", "known_error": "In our tests on over 100 crystals, our DFT code's and VASP's mean charges of an element differed by 0.01 e in the median, and by about 0.3 e at most, in perchlorates, where our DFT code's match a calculation with all the electrons."}, "notes": ["Sites are numbered by element in the order of the structure's list, and are given only where an element's atoms differ by 0.05 e or more.", "A Bader charge is not an oxidation state: in a salt it's usually smaller, and in an alloy it also counts how the atoms share the space.", "Our own script averages the atoms' charges, and gives any maximum of the density on a bond between two like atoms of a non-metal or metalloid to those atoms.", "Electrons between the atoms, as in an electride, count as an atom's unless the density has a maximum there."], "structure": {"cell": {"a": 8.773, "c": 5.515}, "sites": [["Ca", "2a", 0, 0, 0], ["Pd", "8f", 0.25, 0.25, 0.25], ["Ga", "8i", 0.3509, 0, 0], ["Ga", "8j", 0.2791, 0.5, 0]], "relaxed_in": "r²SCAN", "starting_structure": "a calculated one from the Alexandria database"}, "values": {"mean_charges_e": {"Ca": 1.39, "Pd": -0.71, "Ga": 0.18}, "charges_of_unlike_sites_e": {"Ga1": 0.14, "Ga2": 0.22}, "mean_basin_volumes_Å3": {"Ca": 13.6, "Pd": 18.4, "Ga": 15.6}}, "ground_state": {"method": "r²SCAN", "program": "our DFT code", "energy_above_hull_meV_per_atom": 51, "magnetic_order": "none"}, "run_times": {"this_property": ["Our DFT code, r²SCAN single point with Bader charges (13 atoms, 384 k-points): 42 s on 4 vCPUs (Intel Xeon)."]}}